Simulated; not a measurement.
{"formula": "HfSe2", "space_group": "P-3m1", "property": "spin–orbit splittings at the band edges", "method": {"name": "r²SCAN with spin–orbit coupling", "program": "dft", "known_error": "In our tests on 11 semiconductors with no atom heavier than tellurium, r²SCAN's split-off energies were typically 5% under the measured ones (in Carrier and Wei, arXiv:cond-mat/0403409), while its gaps are usually too narrow, and its spin splittings have had only one test against measurement (Sakano et al., arXiv:1205.3005)."}, "notes": ["The bands, and so the gap, were made self-consistent with spin–orbit coupling, with no atom moved.", "The crystal has an inversion, which with time reversal keeps every level twofold, so no band's spins are split.", "The remaining notes are on the crystal's structure and ground state.", "With spin–orbit coupling a gap in r²SCAN+rVV10 is usually too narrow, so it needn't be nearer the real one than the gap without."], "caution": "The crystal's structure or ground state is in some doubt; see the notes after the results.", "structure": {"cell": {"a": 3.752, "c": 6.207}, "sites": [["Hf", "1a", 0, 0, 0], ["Se", "2d", "1/3", "2/3", 0.2511]], "relaxed_in": "r²SCAN+rVV10", "starting_structure": "a calculated one from the Materials Project"}, "values": {"r²SCAN_gap_without_the_coupling_eV": 0.81, "r²SCAN_gap_with_the_coupling_eV": 0.63, "valence_top_at": "Γ", "conduction_bottom_at": "L", "valence_split_off_energy_eV": 0.54, "valence_spin_splitting_meV": 0, "valence_spin_splitting_coefficient_α_eV_Å": 0, "conduction_spin_splitting_meV": 0, "conduction_spin_splitting_coefficient_α_eV_Å": 0}, "measured": ["Measured: band gap 1.1 eV.", "Measured: band gap 1.13 eV (CdI2 type, indirect, optical absorption).", "Measured: band gap 1.13 eV (1T octahedral layered)."], "ground_state": {"method": "r²SCAN+rVV10", "program": "dft", "energy_above_hull_meV_per_atom": 0, "magnetic_order": "none"}, "notes_on_the_results": {"notes": ["Without the coupling, the valence edge at Γ has three levels within 15 meV. With it, the second pair of levels there lies 25 meV lower than the first, and the third 552 meV lower. That fits one threefold level which the crystal field has split, with a split-off energy of 539 meV, though the levels' orbitals weren't examined.", "Without the coupling, the conduction edge isn't a threefold level that lies clear of the other bands, so it gets no split-off energy.", "The remaining notes are on the crystal's structure and ground state.", "At its size, the gap in r²SCAN+rVV10 is typically 20 to 40% too narrow, by our tests, and can be under half the real one."]}, "run_times": {"this_property": ["r²SCAN single point, 2 runs (3 atoms): 2 s (144 k-points) and 4 s (600 k-points) on 4 vCPUs (AMD EPYC).", "r²SCAN single point with band energies, 3 runs (3 atoms, 320 k-points): from 3 s (bands at 15 k-points) to 7 s (bands at 207 k-points) on 4 vCPUs, summing to 14 s.", "r²SCAN+SOC single point with band energies (3 atoms, 243 k-points, with a search for the band edges): 90 s on 4 vCPUs (Intel Xeon).", "Together these used 7.3 vCPU-minutes."]}}